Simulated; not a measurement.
{"material": "amorphous In₆₄Zn₂₁Ga₉Sn₆ oxide", "nominal_atomic_percent": {"Ga": 3.71, "In": 26.39, "O": 58.76, "Sn": 2.47, "Zn": 8.66}, "how_its_cells_were_made": "The learned potential PET-MAD-S 1.6 cooled 6 melts of about 100 atoms (starting temperature 3000 to 3400 K) at 65 to 200 K/ps, with its pressure corrected to DFT's, to 45% of their starting temperature, and then to 300 K in a few ps. VASP, in r²SCAN+rVV10 without spin, then relaxed each glass's atoms and volume at 0 K. Springs kept the hot anions from pairing. So fast a quench leaves more disorder than a real glass has, and the composition may really crystallise or unmix.", "cell": "Number 2 of 6. One cell's values scatter about the glass's.", "atoms_in_the_cell": {"Ga": 3, "In": 27, "O": 60, "Sn": 3, "Zn": 9}, "structure": {"method": "A learned potential's quench, last relaxed in r²SCAN+rVV10 by our DFT code.", "cubic_cell_side_angstrom": 10.91, "positions_angstrom": {"Ga": [[9.18, 3.09, 2.52], [9.14, 10.32, 3.49], [6.63, 1.21, 2.54]], "In": [[5.95, 3.86, 4.13], [10.31, 5.01, 5.71], [2.36, 2.55, 7.5], [1.4, 10.57, 2.0], [10.53, 7.72, 3.54], [7.29, 10.56, 8.61], [3.63, 5.08, 10.09], [4.07, 10.57, 7.66], [1.12, 10.19, 9.27], [3.2, 8.18, 4.42], [1.41, 7.85, 7.23], [5.53, 2.81, 7.76], [4.45, 5.85, 7.04], [4.92, 9.65, 2.02], [9.29, 5.72, 0.91], [2.59, 5.08, 4.8], [1.34, 5.18, 2.23], [4.42, 8.45, 9.99], [8.54, 2.09, 5.59], [4.87, 6.56, 2.01], [10.25, 1.76, 8.13], [0.82, 2.69, 0.14], [3.66, 0.5, 4.57], [7.9, 8.69, 0.99], [1.43, 7.49, 10.79], [0.83, 2.41, 4.63], [7.23, 7.24, 4.16]], "O": [[2.66, 0.82, 8.83], [5.89, 8.14, 0.83], [10.51, 9.59, 2.48], [1.07, 8.55, 4.95], [8.36, 8.7, 7.83], [4.44, 4.43, 5.45], [9.4, 3.5, 7.07], [8.17, 7.11, 10.51], [8.6, 0.57, 7.2], [4.97, 6.58, 8.92], [1.68, 9.52, 0.24], [8.01, 4.04, 1.31], [3.05, 6.34, 3.14], [8.29, 10.15, 10.41], [2.19, 1.42, 1.1], [6.31, 5.61, 3.18], [9.88, 5.3, 9.75], [5.28, 0.35, 3.35], [0.28, 9.72, 7.28], [7.67, 10.41, 2.37], [3.94, 1.61, 6.36], [2.21, 3.5, 3.36], [2.88, 6.81, 6.11], [9.77, 0.49, 4.81], [10.81, 0.83, 10.11], [5.29, 2.91, 2.36], [9.81, 1.45, 1.84], [5.66, 9.22, 8.37], [7.79, 6.01, 8.13], [1.64, 0.64, 4.02], [6.8, 3.32, 6.12], [0.87, 3.15, 8.98], [9.91, 3.3, 4.27], [4.38, 2.81, 10.71], [2.79, 8.94, 8.54], [5.29, 8.15, 3.53], [5.45, 5.26, 0.41], [0.49, 5.86, 4.11], [7.0, 1.52, 0.74], [2.28, 4.26, 0.61], [8.81, 8.81, 4.67], [1.35, 3.99, 6.11], [8.64, 7.28, 2.39], [10.7, 6.41, 7.3], [3.05, 9.65, 2.92], [8.73, 2.23, 9.54], [3.84, 4.04, 8.14], [0.77, 1.41, 6.58], [4.56, 10.32, 0.08], [3.43, 7.05, 0.4], [8.55, 5.81, 5.02], [6.62, 3.9, 9.36], [7.6, 2.34, 3.63], [0.23, 6.78, 1.43], [6.1, 6.74, 6.04], [3.61, 9.76, 5.8], [5.68, 0.92, 8.43], [10.6, 3.98, 1.51], [10.88, 8.21, 9.46], [2.03, 6.19, 9.11]], "Sn": [[9.36, 7.15, 8.78], [8.92, 0.99, 0.15], [6.21, 3.38, 0.44]], "Zn": [[0.61, 5.03, 8.67], [9.34, 9.71, 6.42], [3.71, 1.02, 10.51], [6.61, 5.99, 9.82], [0.82, 10.47, 5.53], [6.64, 7.81, 7.49], [3.39, 2.89, 1.76], [8.54, 4.07, 8.88], [7.42, 5.2, 6.41]]}}, "density": {"method": "The volume that VASP's r²SCAN+rVV10 gave after the learned potential's quench.", "known_error": "It was 4% from the measured density (root mean square) in 45 oxide glasses and dense films.", "g_per_cm3": 6.67}, "thermal_conductivity": {"method": "Calculated by the harmonic theory of Allen and Feldman, in r²SCAN+rVV10 without spin, by our plane-wave PAW DFT code. That relaxed the cell's atoms again at its volume, to 0.003 eV/Å, and found its force constants by perturbation theory, at 500 eV and Γ. They were interpolated to 4×4×4 wavevectors, with the long-ranged forces of the Born charges. A mode's diffusivity sums its couplings to the others by the heat flux, and we gave that sum's delta function a Gaussian's standard deviation of 0.98 meV, which is four spacings of the lower half of the modes. The modes have Bose–Einstein statistics, and the structure is frozen at every temperature. Anharmonicity, the long free paths of sound waves, any electrons' heat and a film's interfaces are left out.", "known_error": "It usually reads low, and it failed its check on films. For about 55 bulk oxide glasses at room temperature, it gave a median 0.8 of the measured value, and 0.65 to 1.1 for eight in ten. About a quarter of those were measured as diffusivities, which we multiplied by our own heat capacities. For 19 oxide and nitride films the median was 0.8 too, but that range was 0.5 to 1.6, and it predicted the changes between one laboratory's films no better than assuming none. In–Zn and In–Ga–Zn oxides read 0.45 to 0.75, and no oxide of Hf or Zr could be checked. Other temperatures are nearly unchecked, and the cold values can be much lower still, as Si₃N₄'s was at 100 K.", "at_300_k_w_per_m_k": 0.843, "along_x_y_and_z_at_300_k_w_per_m_k": [0.8, 0.875, 0.852], "by_temperature_w_per_m_k": {"100 K": 0.473, "150 K": 0.625, "200 K": 0.728, "250 K": 0.796, "300 K": 0.843, "400 K": 0.898, "500 K": 0.927, "600 K": 0.944}}, "dielectric_response": {"method": "Perturbation theory in r²SCAN+rVV10 by our DFT code, on a shifted 2×2×2 mesh, with the ions' part from the harmonic modes at Γ. One soft mode can dominate that part in a cell.", "known_error": "These weren't themselves checked against measurements. In 356 oxide cells both constants were a median 2% above those of a method in VASP, whose static constant erred by about 25% against measured oxides. That one was 1.6 to 1.8 times too high for five of nine films with much La or Zr, and only 0.4 to 0.6 of the four highest measured constants, those of Nb₂O₅, SrTa₂O₆, LaLuO₃ and a bismuth borate.", "electronic_dielectric_constant": 4.48, "static_dielectric_constant": 17.1, "mean_born_charges_e": {"Ga": 3.01, "In": 3.28, "O": -2.15, "Sn": 3.95, "Zn": 2.15}}, "notes_on_the_results": {"remarks": ["1 of the 6 melts showed Bragg peaks at first, and ended amorphous only when cooled again, faster."]}, "run_times": ["r²SCAN+rVV10 relaxation, perturbation theory with a field and Allen–Feldman sums in our DFT code (102 atoms): 924 s on 16 vCPUs (AMD EPYC)."]}